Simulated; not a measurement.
{"film": "amorphous Ga–Zn oxide (Ga:Zn = 5:1)", "defect": "an oxygen vacancy", "method": "Plane-wave PAW DFT in VASP 6.6.1, with the potentials In_d, Ga_d_GW, Zn, O and H, at 450 eV, in a periodic amorphous cell of about 72 metal atoms, made self-consistent at the one k-point (¼, ¼, ¼). Each run begins with a rough one in PBEsol, which in a charged cell gives a BRMIX warning, as it starts from neutral atoms. Every run is a single point at a structure that r²SCAN relaxed in our DFT code, in a cell that a learned potential had quenched. A defect's structure is a minimum from a search about one site. It needn't be the lowest there, nor its charge the stable one. The cell has one defect for about 100 O, and a uniform background cancels any charge. Its O are matched to the perfect film's by the least movement, which also names any vacant site, and a distance from the defect is from the nearest of that site and its H. r²SCAN and LAK are meta-GGAs, and HSE06 is a screened hybrid. A quadrupole coupling, as NMR sees it, is C_Q = eQV_zz/h, where V_zz is the largest principal value in size of the electric field gradient at the nucleus, with the atoms at rest and no spin. η is that tensor's asymmetry, from 0 to 1, and near 1 the sign of C_Q means little. Q is 2.85783 for ²H, −25.58 for ¹⁷O, 772 for ¹¹⁵In, 107 for ⁷¹Ga and 122 for ⁶⁷Zn, in mb (Pyykkö, Mol. Phys. 116, 1328, 2018), the last good to 8%. The cores are frozen, so their polarisation is left out. The atoms described are any H, any hydroxyl's O, the nearest metal to any H on metal and, where electrons are trapped, the nearby metal or pair of metals whose spheres gain most s electrons in r²SCAN. Beside an H, those must also match the metals that hold the electrons in our DFT code. If that leaves no O or no metal, the most changed one is added, which is that within 4 Å whose 1s level the defect moves most, up or down. In, Ga and Zn count as bonded to O within 2.65, 2.35 and 2.5 Å, and to H within 2.45, 2.2 and 2.25, and H to O within 1.3.", "film's_making": "The film is modelled by 8 cubic, periodic and stoichiometric cells of 174 atoms, with no surface and no hydrogen of their own. A learned potential cooled each from a melt, at 10 K/ps from 1,900 to 700 K, at no pressure. r²SCAN relaxed the cells to zero pressure, though a cube keeps a shear stress of about 1 GPa, and aged them: it put a vacancy (neutral, and +2) or a proton at each O, or a hydride beside each metal atom, relaxed, undid that and relaxed again, and kept any form that was over 0.04 eV lower with no O–O or metal–metal bond. A wider search can still find lower ones. A sputtered or ALD film isn't made so, and its structure may differ.", "known_errors": "Against PySCF's r²SCAN with all electrons in 11 small molecules, the gradients at In, Ga and Zn were on average 10 to 12% too small with the usual potentials, and 2 to 4% with semicore ones, which free the next s and p shells. With either they were about 4% too small at O, and 3% too large at H. In four cells of amorphous InGaZnO₄, semicore potentials raised In's by 10%, Ga's by 9% and Zn's by 4%. No value here is corrected for that. In five defects' cells with the usual potentials, a cutoff of 600 eV or four k-points moved an element's in r²SCAN by under 1% on average. No larger cell was tried, and no second code has repeated a film.", "lab_check": "Against seven measured couplings of Zn, Ga and O in crystalline oxides and hydroxides, r²SCAN's median miss was 20%, which misses our bar of 15%, LAK's 20% and HSE06's 18%. r²SCAN's were 20 to 26% too small at three Ga, 43% at the one Zn, and up to 17% too large at three O. With semicore potentials, which we tried afterwards, its median miss was 18%. We found none at In or H, or in a film.", "series": "Quadrupole couplings: oxygen vacancies in amorphous Ga–Zn oxide (Ga:Zn = 5:1)", "cell": {"name": "cell 5, site 72", "atoms_with_no_defect": "Ga60 Zn12 O102", "side_Å": 12.83, "film's_density_g/cm³": 5.2}, "charge": "0", "metals_about_the_vacant_site_in_the_perfect_film": "Ga3", "atoms_within_4_Å_of_the_defect_or_described_below,_by_their_numbers_in_this_cell,_xyz_in_Å": "the vacant site: 0.00 0.00 0.00; Ga 39: 1.52 -0.25 0.30; Ga 25: -0.11 -0.30 -1.60; O 76: 0.10 -2.12 -1.38; O 130: -0.76 1.92 -1.76; O 152: 2.18 1.57 0.64; Ga 53: -1.92 2.08 -0.35; O 158: -2.89 0.62 -0.08; O 135: 2.37 -1.00 1.81; O 149: 2.93 -0.81 -0.86; O 116: -0.94 2.91 1.00; O 109: 1.20 0.28 -2.97; O 165: -1.65 -0.29 -2.77; O 142: -2.07 -1.46 2.59; Zn 64: -3.26 -0.22 1.64; Ga 30: 2.90 0.23 -2.34; Ga 32: 1.75 2.57 2.08; O 75: 0.50 1.97 3.22; Ga 48: 1.42 -1.68 3.20; O 143: -2.37 1.11 2.94", "nuclei": [{"nucleus": "¹⁷O of atom 149", "is": "the most changed O within 4 Å", "neighbours_(and_how_many_O_each_metal_has)": "Ga at 1.81 Å (4 O), Ga at 1.91 Å (3 O), Zn at 1.94 Å (4 O)", "from_the_defect_Å": 3.16, "in_the_perfect_film": "Ga at 1.82 Å (4 O), Ga at 1.84 Å (4 O), Zn at 1.99 Å (4 O)", "moved_from_there_Å": 0.14, "in_the_perfect_film_in_r²SCAN": {"C_Q_MHz": 5.57, "η": 0.55}, "C_Q_MHz": {"r²SCAN": 5.04, "LAK": 4.73, "HSE06": 5.24}, "η": {"r²SCAN": 0.26, "LAK": 0.25, "HSE06": 0.25}}, {"nucleus": "⁷¹Ga of atom 39", "is": "a metal with a share of the trapped electrons", "neighbours": "O at 1.89, 1.91 and 1.96 Å; nearest metal Ga at 2.50 Å", "from_the_defect_Å": 1.57, "in_the_perfect_film": "O at 1.81, 1.84, 1.84 and 1.87 Å; nearest metal Ga at 2.99 Å", "moved_from_there_Å": 0.32, "s_electrons_gained_in_r²SCAN": 0.13, "in_the_perfect_film_in_r²SCAN": {"C_Q_MHz": -15.5, "η": 0.61}, "C_Q_MHz": {"r²SCAN": -28.6, "LAK": -29.7, "HSE06": -30.3}, "η": {"r²SCAN": 0.35, "LAK": 0.34, "HSE06": 0.34}}], "other_atoms_within_4_Å": {"columns": "the atom (and its neighbours), its distance from the defect in Å, C_Q in MHz in the perfect film in r²SCAN, the same here in r²SCAN, LAK and HSE06, and η here in r²SCAN", "rows": ["Ga 25 (4 O) 1.64 -15.5 22.0 22.6 23.1 0.28", "O 76 (Ga2) 2.53 5.11 -5.02 -4.57 -5.23 0.69", "O 130 (Ga3Zn, was Ga2Zn) 2.71 4.76 -2.79 -2.70 -2.90 0.29", "O 152 (Ga3) 2.76 4.94 5.42 5.02 5.63 0.18", "Ga 53 (4 O) 2.85 16.9 27.6 27.7 28.5 0.66", "O 158 (Ga2Zn) 2.96 5.68 5.04 4.75 5.19 0.47", "O 135 (Ga2Zn) 3.14 6.07 5.89 5.44 6.08 0.19", "O 116 (Ga3) 3.21 5.29 4.59 4.29 4.76 0.39", "O 109 (Ga3) 3.21 6.11 5.87 5.49 6.05 0.19", "O 165 (Ga3) 3.23 5.79 5.69 5.40 5.85 0.36", "O 142 (Ga2Zn) 3.62 5.23 5.17 4.79 5.33 0.65", "Zn 64 (4 O, was 5 O) 3.66 20.9 -20.6 -21.0 -21.2 0.97", "Ga 30 (4 O) 3.73 -7.8 10.4 10.5 11.0 0.55", "Ga 32 (4 O) 3.75 -16.2 19.4 19.5 20.0 0.61", "O 75 (Ga3) 3.80 4.51 5.83 5.45 6.02 0.13", "Ga 48 (4 O) 3.88 13.3 11.3 11.3 11.7 0.64", "O 143 (Ga2Zn) 3.93 5.53 5.55 5.20 5.72 0.65"]}, "run_times": ["r²SCAN ground state, with core levels and field gradients, in VASP, 2 runs (173 to 174 atoms): 496 to 500 s each on 16 vCPUs (Intel Xeon).", "LAK ground state, with core levels and field gradients, in VASP (173 atoms): 514 s on 16 vCPUs (AMD EPYC).", "HSE06 ground state, with core levels and field gradients, in VASP (173 atoms): 3,731 s on 16 vCPUs (Intel Xeon)."]}